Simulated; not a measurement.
{"formula": "Sr3FeScO6", "space_group": "R-3c", "property": "phonon spectrum", "method": {"name": "harmonic phonons by finite displacements in r²SCAN+U", "program": "The DFT code for the forces and phonopy 4.13 for the interpolation, with our own scripts for the force constants and sums", "known_error": "In our tests of r²SCAN on magnetic insulators, mostly with a U, the highest optical frequency at Γ, without any longitudinal shift, was typically 1% from the measured one and at worst 35% (17 crystals), and the entropy, which lacks the spins' part, up to 22% too low (4)."}, "notes": ["The force constants are from frozen waves at 4 distinct wavevectors, on a superlattice that is at least 13 Å across.", "Its magnetic state has less symmetry than its space group, as has any distortion that comes with it, which can split modes, and where it makes two kinds of one named point, the softer is listed.", "The LO–TO splitting is from Born charges and ε∞ found by perturbation theory with PBEsol+U, on the crystal as relaxed in PBEsol+U, with a U of 3.5 eV on Fe, so the longitudinal modes and the highest frequency are less sure than the rest.", "The sums over the modes are given whether or not the crystal survives to each temperature, and leave out anharmonicity, thermal expansion and the spins' part.", "An instability between the calculated wavevectors could be missed, as could a weak one to a uniform strain.", "The Debye temperature is that of a Debye spectrum with the same mean frequency, and can lie far from the usual one, which rests on the sound waves.", "The dispersion's lines are in the reciprocal axes of the conventional cell, and run from Γ up to the wave that doubles the primitive cell. A point with * is interpolated, which is least sure for the lowest branches, and can make a real mode imaginary. At ζ = 0 the longitudinal modes have their shift for that direction.", "Wavevectors q are in the reciprocal axes of the conventional cell.", "The remaining notes are on the crystal's structure and ground state.", "In our tests on oxides, the gap in r²SCAN with a U missed measured ones by 0.5 eV on average, and was about as often too wide as too narrow.", "r²SCAN+U can choose the wrong magnetic order, or give one to a crystal that really has none."], "structure": {"cell": {"a": 9.741, "c": 10.996}, "sites": [["Sr", "18e", 0.3661, 0, 0.25], ["Fe", "6b", 0, 0, 0], ["Sc", "6a", 0, 0, 0.25], ["O", "36f", 0.02, 0.1714, 0.3828]], "relaxed_in": "r²SCAN+U (U = 2.5 eV on Fe)", "starting_structure": "a guess, made by putting other elements into another crystal's structure, and relaxing or resizing it with learned potentials"}, "values": {"has_imaginary_modes": false, "highest_frequency_cm-1": 617, "optical_frequencies_at_gamma_cm-1": [113, 120, 120, 122, 122, 123, 130, 136, 139, 139, 146, 146, 160, 163, 163, 169, 187, 187, 190, 199, 199, 208, 208, 214, 214, 226, 226, 230, 249, 250, 250, 290, 294, 294, 305, 333, 333, 341, 341, 351, 351, 378, 378, 391, 391, 400, 400, 410, 422, 426, 426, 436, 436, 469, 486, 491, 491, 498, 498, 505, 560, 590, 612], "frequencies_at_zone_boundary_cm-1": {"q = (1/2, 0, 1/2)": [79, 79, 94, 94, 116, 116, 125, 125, 130, 130, 137, 137, 146, 146, 150, 150, 163, 164, 181, 181, 189, 189, 194, 194, 209, 209, 211, 211, 218, 218, 228, 228, 280, 280, 292, 292, 306, 306, 320, 320, 348, 349, 371, 372, 383, 383, 387, 387, 388, 388, 422, 422, 437, 437, 439, 439, 478, 479, 501, 502, 528, 529, 561, 561, 606, 606], "q = (0, 1/2, 1)": [92, 95, 96, 107, 108, 117, 117, 120, 121, 127, 130, 138, 141, 147, 152, 157, 159, 160, 170, 190, 191, 192, 193, 202, 203, 206, 219, 219, 224, 227, 227, 240, 251, 257, 284, 295, 302, 304, 325, 330, 338, 338, 352, 353, 359, 372, 375, 391, 407, 410, 422, 422, 427, 430, 441, 444, 487, 506, 510, 513, 524, 525, 543, 578, 595, 617], "q = (0, 0, 3/2)": [111, 111, 111, 111, 114, 114, 128, 128, 128, 128, 140, 140, 140, 140, 154, 154, 161, 161, 168, 168, 195, 195, 200, 200, 200, 200, 209, 209, 209, 209, 261, 261, 269, 269, 269, 269, 313, 313, 313, 313, 347, 348, 362, 362, 362, 362, 384, 385, 395, 395, 395, 395, 433, 433, 433, 433, 521, 521, 529, 529, 530, 530, 536, 537, 608, 608]}, "dispersion_cm-1": {"(ζ, 0, 0)": {"ζ = 0": [0, 0, 0, 113, 120, 120, 122, 123, 123, 130, 135, 139, 141, 146, 146, 160, 163, 163, 169, 187, 190, 192, 199, 208, 208, 214, 214, 226, 226, 230, 249, 250, 250, 258, 290, 294, 295, 305, 333, 333, 341, 341, 351, 351, 378, 378, 391, 400, 400, 410, 423, 425, 426, 436, 436, 466, 469, 486, 491, 491, 498, 505, 560, 584, 590, 612], "ζ = 3/4*": [86, 95, 98, 99, 110, 118, 123, 125, 125, 126, 135, 138, 142, 149, 152, 153, 156, 163, 166, 169, 173, 196, 197, 202, 207, 217, 218, 219, 221, 223, 234, 238, 257, 265, 285, 299, 300, 305, 325, 330, 336, 338, 348, 352, 357, 361, 380, 387, 404, 413, 420, 425, 429, 434, 439, 444, 497, 498, 505, 510, 517, 541, 554, 566, 597, 616], "ζ = 3/2": [92, 95, 96, 107, 108, 117, 117, 120, 121, 127, 130, 138, 141, 147, 152, 157, 159, 160, 170, 190, 191, 192, 193, 202, 203, 206, 219, 219, 224, 227, 227, 240, 251, 257, 284, 295, 302, 304, 325, 330, 338, 338, 352, 353, 359, 372, 375, 391, 407, 410, 422, 422, 427, 430, 441, 444, 487, 506, 510, 513, 524, 525, 543, 578, 595, 617]}, "(ζ, ζ, 0)": {"ζ = 0": [0, 0, 0, 113, 120, 120, 122, 123, 123, 130, 135, 139, 141, 146, 146, 160, 163, 163, 169, 187, 190, 192, 199, 208, 208, 214, 214, 226, 226, 230, 249, 250, 250, 258, 290, 294, 295, 305, 333, 333, 341, 341, 351, 351, 378, 378, 391, 400, 400, 410, 423, 425, 426, 436, 436, 466, 469, 486, 491, 491, 498, 505, 560, 584, 590, 612], "ζ = 1/3*": [69, 77, 98, 111, 113, 119, 120, 126, 127, 130, 134, 135, 139, 146, 149, 154, 157, 160, 169, 171, 187, 194, 201, 203, 206, 213, 219, 222, 226, 228, 236, 243, 244, 256, 286, 295, 300, 304, 328, 336, 339, 341, 348, 352, 355, 371, 379, 400, 404, 412, 422, 424, 426, 430, 440, 448, 484, 487, 506, 510, 519, 531, 544, 580, 594, 615], "ζ = 1/2": [92, 95, 96, 107, 108, 117, 117, 120, 121, 127, 130, 138, 141, 147, 152, 157, 159, 160, 170, 190, 191, 192, 193, 202, 203, 206, 219, 219, 224, 227, 227, 240, 251, 257, 284, 295, 302, 304, 325, 330, 338, 338, 352, 353, 359, 372, 375, 391, 407, 410, 422, 422, 427, 430, 441, 444, 487, 506, 510, 513, 524, 525, 543, 578, 595, 617]}, "(0, 0, ζ)": {"ζ = 0": [0, 0, 0, 113, 120, 120, 122, 122, 123, 130, 136, 139, 139, 146, 146, 160, 163, 163, 169, 187, 187, 192, 199, 199, 208, 208, 214, 214, 226, 226, 230, 250, 250, 290, 294, 294, 305, 333, 333, 341, 341, 351, 351, 378, 378, 391, 391, 400, 400, 410, 421, 426, 426, 436, 436, 469, 472, 491, 491, 498, 498, 505, 560, 576, 590, 612], "ζ = 3/4*": [70, 70, 107, 107, 112, 121, 121, 124, 124, 129, 130, 134, 148, 149, 150, 150, 163, 163, 163, 170, 192, 197, 197, 200, 200, 205, 205, 215, 215, 227, 243, 254, 254, 263, 290, 306, 306, 313, 313, 329, 329, 344, 359, 359, 368, 368, 380, 380, 407, 407, 418, 426, 426, 444, 444, 457, 484, 484, 497, 523, 526, 540, 540, 573, 600, 615], "ζ = 3/2": [111, 111, 111, 111, 114, 114, 128, 128, 128, 128, 140, 140, 140, 140, 154, 154, 161, 161, 168, 168, 195, 195, 200, 200, 200, 200, 209, 209, 209, 209, 261, 261, 269, 269, 269, 269, 313, 313, 313, 313, 347, 348, 362, 362, 362, 362, 384, 385, 395, 395, 395, 395, 433, 433, 433, 433, 521, 521, 529, 529, 530, 530, 536, 537, 608, 608]}}, "density_of_states": {"bin_width_cm-1": 40, "percent_of_modes": [0, 1, 8, 16, 10, 12, 5, 7, 7, 8, 9, 3, 6, 4, 2, 2]}, "mean_frequency_cm-1": 291, "mean_frequency_by_element_cm-1": {"Sr": 147, "Fe": 256, "Sc": 288, "O": 370}, "debye_temperature_of_the_mean_frequency_K": 559, "widest_gap_cm-1": 6, "branch_groups": [{"branches": 64, "range_cm-1": [0, 584], "kinetic_energy_percent": {"O": 53, "Sr": 28}}, {"branches": 2, "range_cm-1": [590, 617], "kinetic_energy_percent": {"O": 96}}], "zero_point_energy_meV_per_atom": 54.1, "vibrational_free_energy_meV_per_atom": {"50 K": 54, "100 K": 52, "200 K": 42, "298 K": 23, "600 K": -74, "1000 K": -259}, "vibrational_entropy_J_per_K_mol_atoms": {"50 K": 1.2, "100 K": 5.4, "200 K": 14.7, "298 K": 22.3, "600 K": 38.1, "1000 K": 50.4}, "isochoric_heat_capacity_J_per_K_mol_atoms": {"50 K": 3.2, "100 K": 9.5, "200 K": 17.3, "298 K": 20.7, "600 K": 23.7, "1000 K": 24.5}, "isochoric_specific_heat_at_298_K_J_per_g_K": 0.496, "mean_on_site_force_constant_N_per_m": {"Sr": 127, "Fe": 261, "Sc": 258, "O": 144}, "rms_displacement_along_one_axis_at_298_K_Å": {"Sr": 0.074, "Fe": 0.067, "Sc": 0.066, "O": 0.083}, "rms_displacement_along_one_axis_at_0_K_Å": {"Sr": 0.038, "Fe": 0.039, "Sc": 0.04, "O": 0.058}, "rms_displacement_by_axis_at_298_K_Å": {"Sr": {"c": 0.075, "perpendicular to c": 0.074}, "Fe": {"c": 0.06, "perpendicular to c": 0.07}, "Sc": {"c": 0.061, "perpendicular to c": 0.068}, "O": {"c": 0.077, "perpendicular to c": 0.086}}}, "ground_state": {"method": "r²SCAN+U", "program": "dft", "energy_above_hull_meV_per_atom": 11, "magnetic_order": "antiferromagnetic"}, "notes_on_the_results": {"notes": ["The optical frequencies at Γ are without the shift of the longitudinal modes, which takes none above the highest.", "The zone's boundary is listed only where a wave doubles the cell. The softest mode there has 64% of its kinetic energy on Sr, 17% on O and 11% on Fe, and moves the atoms mostly perpendicular to c. Sr moves furthest.", "The forces are those of its calculated antiferromagnetic order at 0 K."]}, "run_times": {"this_property": ["r²SCAN+U single point, 107 runs (spin-polarised): from 55 s (44 atoms, 4×4×4 k-mesh) to 4.9 min (88 atoms, 32 k-points) on 16 vCPUs, summing to 5.6 h.", "PBEsol+U single point (44 atoms, 3×3×3 k-mesh, spin-polarised): 65 s on 4 vCPUs (AMD EPYC).", "PBEsol+U single point (44 atoms, 4×4×4 k-mesh, spin-polarised): 35 s on 16 vCPUs (AMD EPYC).", "PBEsol+U relaxation (44 atoms, 3×3×3 k-mesh, spin-polarised, 6 steps): 33 s on 16 vCPUs (AMD EPYC).", "PBEsol+U single point with band energies, 2 runs (44 atoms, 4×4×4 k-mesh, spin-polarised): 46 s (bands at 13 k-points) and 70 s (bands at 28 k-points) on 16 vCPUs (AMD EPYC).", "PBEsol+U DFPT permittivity and Born charges with their ground state (44 atoms, 3×3×3 k-mesh, further k-points of its own for the field's response, spin-polarised): 2.3 min on 16 vCPUs (AMD EPYC).", "phonopy, phonon spectrum and thermal properties from given force constants (22 atoms): 4 s on 4 vCPUs (AMD EPYC).", "phonopy, phonon density of states from given force constants (22 atoms): 2 s on 4 vCPUs (AMD EPYC).", "phonopy, phonon dispersion from given force constants (22 atoms): 2 s on 4 vCPUs (AMD EPYC).", "Together these used 92 vCPU-hours."]}}